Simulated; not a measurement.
{"formula": "SrAg2Al5", "space_group": "Immm", "property": "Bader charges", "method": {"name": "r²SCAN, with Bader's analysis of the density", "program": "our DFT code", "known_error": "In our tests on over 100 crystals, our DFT code's and VASP's mean charges of an element differed by 0.01 e in the median, and by about 0.3 e at most, in perchlorates, where our DFT code's match a calculation with all the electrons."}, "notes": ["A Bader charge is not an oxidation state: in a salt it's usually smaller, and in an alloy it also counts how the atoms share the space.", "Our own script averages the atoms' charges, and gives any maximum of the density on a bond between two like atoms of a non-metal or metalloid to those atoms.", "Electrons between the atoms, as in an electride, count as an atom's unless the density has a maximum there."], "structure": {"cell": {"a": 4.171, "b": 7.497, "c": 10.139}, "sites": [["Sr", "2a", 0, 0, 0], ["Ag", "4j", 0.5, 0, 0.2499], ["Al", "2d", 0.5, 0, 0.5], ["Al", "8l", 0, 0.1839, 0.3573]], "relaxed_in": "r²SCAN", "starting_structure": "a calculated one from the Open Quantum Materials Database"}, "values": {"mean_charges_e": {"Sr": 1.36, "Ag": -2.24, "Al": 0.62}, "mean_basin_volumes_Å3": {"Sr": 19.2, "Ag": 30.2, "Al": 15.8}}, "ground_state": {"method": "r²SCAN", "program": "our DFT code", "energy_above_hull_meV_per_atom": 18, "magnetic_order": "none"}, "run_times": {"this_property": ["Our DFT code, r²SCAN single point with Bader charges (8 atoms, 540 k-points): 42 s on 4 vCPUs (AMD EPYC)."]}}